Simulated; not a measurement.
{"formula": "Ca4LaZn5", "space_group": "P4/mmm", "property": "plasma frequency and Fermi velocity", "method": {"name": "r²SCAN", "program": "The DFT code and BoltzTraP2 26.3.1", "known_error": "In our tests on 28 metals, its plasma frequencies missed the measured ones by 13% in the median and were mostly too high, most of all in the magnets Fe and FeSn, at 1.7 and 2.6 times the measured."}, "notes": ["BoltzTraP2 interpolated the bands from 240 irreducible k-points. The sums over the Fermi surface are at 300 K, without spin–orbit coupling. The plasma frequency is Drude's, unscreened. All electrons are taken to have one mean free path λ, which isn't calculated. Correlations that make electrons heavier are left out.", "These are the figures of the magnetic order that is given, and can change much with that order."], "caution": "The crystal's structure or ground state is in some doubt; see the notes after the results.", "structure": {"cell": {"a": 3.674, "c": 18.423}, "sites": [["Ca", "2g", 0, 0, 0.2038], ["Ca", "2g", 0, 0, 0.4008], ["La", "1a", 0, 0, 0], ["Zn", "1d", 0.5, 0.5, 0.5], ["Zn", "2h", 0.5, 0.5, 0.1048], ["Zn", "2h", 0.5, 0.5, 0.3034]], "relaxed_in": "r²SCAN", "starting_structure": "a calculated one from the Alexandria database"}, "values": {"plasma_frequency_eV": 4.57, "rms_fermi_velocity_1e5_m_per_s": 5.35, "resistivity_times_mean_free_path_1e-16_ohm_m2": 13.7, "lowest_plasma_frequency_eV": 4.0, "highest_plasma_frequency_eV": 4.83, "resistivity_times_mean_free_path_along_best_axis_1e-16_ohm_m2": 12.2, "resistivity_times_mean_free_path_along_worst_axis_1e-16_ohm_m2": 17.9, "spin_polarisation_of_current_percent": -4}, "ground_state": {"method": "r²SCAN", "program": "dft", "energy_above_hull_meV_per_atom": 30, "magnetic_order": "ferromagnetic", "kind_of_order_is_decided_in_this_method": false}, "notes_on_the_results": {"notes": ["The plasma frequency is 4.83 eV in the ab plane and 4.00 along c, with a root mean square of 4.57.", "The resistivity times λ is 12.2 × 10⁻¹⁶ Ω m² in the ab plane and 17.9 along c, with a harmonic mean of 13.7.", "The mean plasma frequency is 3.17 eV for the majority spin and 3.29 eV for the minority spin, which add in squares. In these sums the two spins have 0.36 and 0.33 states per eV and atom, with root-mean-square velocities of 5.14 and 5.57 × 10⁵ m/s. With one relaxation time, the current's spin polarisation is 4%, in favour of the minority spin.", "The remaining notes are on the crystal's structure and ground state.", "The magnetic order is undecided, since a rougher run with opposed spins, which are slight within the atomic spheres, ended near or below parallel spins and wasn't followed up. DFT often gives a metal weak moments that the real one lacks, so this one's may not be real."]}, "run_times": {"this_property": ["r²SCAN single point with band energies, 5 runs (10 atoms, 392 k-points, spin-polarised): from 20 s (bands at 45 k-points) to 49 s (bands at 320 k-points) on 16 vCPUs (AMD EPYC), summing to 3.1 min.", "BoltzTraP2, band interpolation and Boltzmann transport, 3 runs (10 atoms): from 9 s (20 bands, 45 irreducible k-points) to 21 s (22 bands, 240 irreducible k-points) on 4 vCPUs (AMD EPYC), summing to 42 s.", "Together these used 52 vCPU-minutes."]}}